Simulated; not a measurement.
{"material": "amorphous Tb₀.₈La₀.₂O₁.₅ on GaN", "family": "amorphous insulators on GaN and silicon carbide", "design": {"channel": "GaN", "host": "Tb", "guest": "La", "share": 0.2, "nitrogen": 0}, "what": "one cell of amorphous Tb₀.₈La₀.₂O₁.₅", "formula": "La8Tb32O60", "method": "Quenched from the melt with the learned potential PET-MAD, which also gave the vibrations, and relaxed with its cell in r²SCAN (our DFT code). The gap with vibrations is from one snapshot, so its difference from the gap at rest is noisy. A gap is at Γ. It passes over one filled level for every 20 anions, and up to as many empty ones that are spread over fewer than ten atoms. The optical permittivity is from r²SCAN in VASP.", "check_against_measurements": {"summary": "Barriers for holes were compared with 18 photoemission values from three groups, mostly of simple oxides on GaN. A change of insulator within one group's values was 0.63 eV off, against 1.03 eV for predicting no change, but among the metal oxides alone it was hardly better than predicting no change. Barriers for electrons failed the same check (1.6 eV off, no better than no change), and oxynitrides, the interface's own dipole and the other properties are unchecked.", "properties": {"barrier for holes": {"bar": "missed, with an error in a change of 0.63 eV, where 0.5 was allowed and predicting no change gives 1.03", "least_change_taken_as_resolved": "0.65 eV"}}, "failed": {"barrier for electrons": "an error in a change of 1.63 eV, against a bar of 0.50 and 1.60 for predicting no change"}}, "known_limit": "Against 12 measured cases on GaN and SiC, ten of this method's conduction edges were within about 0.8 eV, as often high as low. MgO's was about 3 eV too low, and that of an oxide of Al and Ti 1.5 eV too high. So a change in the barrier for electrons between insulators was no better than predicting none. Where our DFT code holds a lanthanide's 4f shell in the core, it uses pslibrary's PAW files with an added f projector. That projector was set by agreement with VASP, so a repeat in VASP isn't wholly independent.", "caveats": ["The learned potential treated Tb as Y. DFT has Tb with its 4f shell in the core, so the edges leave out any 4f levels.", "By our own rule, a cell is partly crystallised if its cations' strongest Bragg peak is over half a perfect crystal's. Glassy ones have 0.15 to 0.4 of it, and some lie between.", "The hybrid's gaps of these glasses can miss those of real films by about 2 eV either way. Silica's is 9.9 eV against a measured 8.9 (Afanas'ev and Stesmans, 2000), and MgO's barriers on GaN are 2.3 eV for holes and 0.1 for electrons, against a measured 1.2 and 2.8 (Supardan and colleagues, 2019)."], "quench_ps": 13.8, "partly_crystallised": false, "density_g_cm3": 7.551, "optical_permittivity_zz": 4.026, "gap_ev": {"r2scan": 3.759, "hse06": 4.752, "dielectric_dependent_pbe0": 5.474, "dielectric_dependent_pbe0_with_vibrations": 5.25}, "cations": {"La": {"anions_around": 6.75, "median_bond_angstrom": 2.481}, "Tb": {"anions_around": 6.031, "median_bond_angstrom": 2.292}}, "largest_force_left_ev_angstrom": 0.045, "structure_from_learned_potential": {"lattice_angstrom": [[11.564, 0.0, 0.0], [0.0, 11.564, 0.0], [0.0, 0.0, 11.564]], "sites_fractional": [["La", 0.4535, 0.6104, 0.9322], ["O", 0.1531, 0.3738, 0.6829], ["O", 0.3723, 0.0418, 0.9128], ["Tb", 0.5274, 0.9647, 0.3162], ["Tb", 0.2609, 0.1459, 0.3265], ["Tb", 0.0454, 0.7206, 0.4506], ["Tb", 0.1338, 0.2019, 0.065], ["Tb", 0.7167, 0.0551, 0.7228], ["O", 0.3768, 0.8057, 0.645], ["O", 0.7821, 0.0388, 0.963], ["O", 0.3905, 0.6166, 0.1268], ["Tb", 0.81, 0.0068, 0.1474], ["O", 0.474, 0.6616, 0.4368], ["Tb", 0.3557, 0.3544, 0.6965], ["O", 0.1763, 0.8381, 0.101], ["Tb", 0.3535, 0.4261, 0.1734], ["Tb", 0.8202, 0.2324, 0.9689], ["O", 0.9247, 0.795, 0.325], ["La", 0.7011, 0.8165, 0.9413], ["Tb", 0.9764, 0.291, 0.6994], ["O", 0.7331, 0.3994, 0.9112], ["O", 0.2276, 0.5197, 0.2886], ["Tb", 0.0591, 0.7547, 0.9738], ["O", 0.1764, 0.8151, 0.3485], ["Tb", 0.903, 0.7543, 0.7049], ["La", 0.8583, 0.6839, 0.1795], ["O", 0.1871, 0.3979, 0.0698], ["O", 0.0561, 0.1006, 0.7025], ["Tb", 0.7399, 0.2108, 0.4744], ["La", 0.6818, 0.4518, 0.1038], ["La", 0.208, 0.6884, 0.727], ["O", 0.6845, 0.8843, 0.2289], ["Tb", 0.069, 0.9301, 0.2398], ["O", 0.9949, 0.5332, 0.3716], ["La", 0.8271, 0.5324, 0.4922], ["Tb", 0.893, 0.5062, 0.8886], ["O", 0.337, 0.1672, 0.6517], ["Tb", 0.9538, 0.208, 0.3064], ["O", 0.528, 0.436, 0.2711], ["O", 0.5824, 0.8745, 0.4622], ["Tb", 0.3332, 0.9254, 0.0628], ["O", 0.7281, 0.6066, 0.3096], ["O", 0.3562, 0.389, 0.5073], ["O", 0.8496, 0.4395, 0.6996], ["O", 0.9343, 0.2402, 0.5066], ["Tb", 0.4796, 0.0882, 0.5686], ["Tb", 0.9912, 0.0461, 0.5344], ["O", 0.0773, 0.5915, 0.8717], ["O", 0.8068, 0.8993, 0.7769], ["O", 0.9453, 0.1697, 0.1143], ["O", 0.3926, 0.2312, 0.1941], ["O", 0.7938, 0.0347, 0.5499], ["Tb", 0.4394, 0.8816, 0.8176], ["O", 0.6534, 0.6429, 0.0617], ["O", 0.7693, 0.2744, 0.2907], ["Tb", 0.1691, 0.428, 0.883], ["Tb", 0.5788, 0.2535, 0.2459], ["O", 0.8643, 0.6939, 0.9041], ["O", 0.5072, 0.3115, 0.8002], ["O", 0.064, 0.6453, 0.1398], ["O", 0.0983, 0.0699, 0.3813], ["O", 0.7584, 0.7188, 0.5657], ["O", 0.2157, 0.0589, 0.1697], ["O", 0.554, 0.5298, 0.6457], ["O", 0.8812, 0.0312, 0.3233], ["O", 0.0508, 0.8407, 0.8022], ["Tb", 0.6612, 0.3818, 0.714], ["O", 0.2969, 0.7705, 0.8945], ["Tb", 0.0575, 0.4668, 0.195], ["La", 0.5519, 0.6923, 0.2389], ["O", 0.2214, 0.659, 0.5196], ["Tb", 0.7851, 0.8751, 0.4374], ["O", 0.8837, 0.4833, 0.0946], ["Tb", 0.5143, 0.4784, 0.4627], ["O", 0.3996, 0.8372, 0.2469], ["O", 0.9315, 0.8757, 0.0881], ["O", 0.4755, 0.4197, 0.024], ["Tb", 0.4642, 0.24, 0.9599], ["O", 0.317, 0.5247, 0.8017], ["O", 0.6386, 0.2236, 0.0685], ["Tb", 0.2304, 0.1091, 0.798], ["O", 0.573, 0.738, 0.8043], ["O", 0.9956, 0.3365, 0.8969], ["O", 0.8463, 0.1777, 0.7896], ["O", 0.9632, 0.861, 0.5497], ["Tb", 0.3411, 0.8066, 0.4577], ["O", 0.5053, 0.853, 0.0023], ["O", 0.6309, 0.2024, 0.629], ["La", 0.1695, 0.4667, 0.4831], ["O", 0.1097, 0.0678, 0.9403], ["O", 0.0016, 0.622, 0.6069], ["Tb", 0.9591, 0.0071, 0.8518], ["O", 0.5477, 0.9823, 0.7054], ["O", 0.1228, 0.287, 0.2698], ["O", 0.3682, 0.0123, 0.424], ["Tb", 0.2391, 0.6952, 0.2093], ["O", 0.6847, 0.3936, 0.5059], ["O", 0.2752, 0.2637, 0.8904], ["Tb", 0.5695, 0.7232, 0.6113], ["O", 0.5771, 0.1348, 0.3901]]}, "structure_after_r2scan": {"lattice_angstrom": [[11.732, -0.203, -0.178], [-0.203, 11.867, -0.369], [-0.178, -0.369, 11.322]], "sites_fractional": [["La", 0.449, 0.6271, 0.9282], ["O", 0.1388, 0.3678, 0.6816], ["O", 0.3563, 0.0448, 0.9082], ["Tb", 0.5316, 0.9689, 0.3435], ["Tb", 0.2852, 0.1344, 0.3874], ["Tb", 0.0446, 0.709, 0.447], ["Tb", 0.1919, 0.2104, 0.0995], ["Tb", 0.7272, 0.05, 0.7039], ["O", 0.3862, 0.7866, 0.6567], ["O", 0.8291, 0.0788, 0.0129], ["O", 0.3868, 0.6257, 0.1209], ["Tb", 0.7939, 0.0003, 0.1747], ["O", 0.4655, 0.6331, 0.4381], ["Tb", 0.3318, 0.3523, 0.6936], ["O", 0.1763, 0.8443, 0.1029], ["Tb", 0.3551, 0.444, 0.1544], ["Tb", 0.8417, 0.2599, 0.991], ["O", 0.9365, 0.8055, 0.3218], ["La", 0.7015, 0.8189, 0.9484], ["Tb", 0.9684, 0.2805, 0.6982], ["O", 0.7276, 0.4036, 0.8939], ["O", 0.2247, 0.53, 0.2786], ["Tb", 0.0441, 0.7602, 0.9789], ["O", 0.181, 0.8103, 0.3559], ["Tb", 0.9026, 0.7651, 0.7109], ["La", 0.8518, 0.6883, 0.1751], ["O", 0.1836, 0.399, 0.0693], ["O", 0.036, 0.0952, 0.7092], ["Tb", 0.7477, 0.1837, 0.4418], ["La", 0.6607, 0.46, 0.0813], ["La", 0.2076, 0.6923, 0.7365], ["O", 0.6919, 0.8564, 0.2465], ["Tb", 0.0759, 0.9287, 0.2498], ["O", 0.9936, 0.5097, 0.371], ["La", 0.8238, 0.5224, 0.5012], ["Tb", 0.887, 0.5126, 0.8708], ["O", 0.2974, 0.1685, 0.6263], ["Tb", 0.012, 0.2147, 0.3308], ["O", 0.5234, 0.4422, 0.2478], ["O", 0.5791, 0.8342, 0.4597], ["Tb", 0.3396, 0.9307, 0.0687], ["O", 0.7415, 0.6365, 0.3354], ["O", 0.3623, 0.386, 0.508], ["O", 0.8442, 0.4224, 0.6809], ["O", 0.9271, 0.228, 0.5024], ["Tb", 0.4741, 0.127, 0.5987], ["Tb", 0.9827, 0.0279, 0.5315], ["O", 0.0764, 0.5959, 0.8728], ["O", 0.8041, 0.9113, 0.7938], ["O", 0.9814, 0.2729, 0.1522], ["O", 0.388, 0.2505, 0.1287], ["O", 0.7861, 0.0103, 0.5217], ["Tb", 0.4486, 0.8952, 0.8174], ["O", 0.6434, 0.6554, 0.0615], ["O", 0.6656, 0.0999, 0.2756], ["Tb", 0.1605, 0.4323, 0.881], ["Tb", 0.5576, 0.2489, 0.2411], ["O", 0.86, 0.6959, 0.8978], ["O", 0.4949, 0.2798, 0.753], ["O", 0.0542, 0.6479, 0.1431], ["O", 0.1139, 0.0638, 0.4071], ["O", 0.7558, 0.7124, 0.5824], ["O", 0.2434, 0.0575, 0.2013], ["O", 0.6114, 0.5109, 0.6116], ["O", 0.918, 0.0536, 0.3054], ["O", 0.0534, 0.8526, 0.8173], ["Tb", 0.6636, 0.364, 0.7139], ["O", 0.316, 0.7801, 0.9059], ["Tb", 0.039, 0.4634, 0.1783], ["La", 0.553, 0.6973, 0.2554], ["O", 0.2113, 0.6595, 0.5283], ["Tb", 0.7757, 0.8283, 0.4361], ["O", 0.868, 0.4903, 0.0797], ["Tb", 0.5189, 0.4561, 0.4449], ["O", 0.4107, 0.8448, 0.2471], ["O", 0.9216, 0.8707, 0.0853], ["O", 0.4694, 0.434, 0.9889], ["Tb", 0.4629, 0.2448, 0.9447], ["O", 0.31, 0.5311, 0.7925], ["O", 0.6375, 0.2593, 0.0632], ["Tb", 0.2155, 0.1117, 0.7973], ["O", 0.5737, 0.742, 0.8056], ["O", 0.9855, 0.3571, 0.888], ["O", 0.8392, 0.1762, 0.8047], ["O", 0.9639, 0.8496, 0.5526], ["Tb", 0.3483, 0.7967, 0.4689], ["O", 0.5253, 0.8946, 0.002], ["O", 0.66, 0.1996, 0.6053], ["La", 0.187, 0.4647, 0.4597], ["O", 0.1101, 0.1042, 0.9585], ["O", 0.9788, 0.6241, 0.606], ["Tb", 0.9556, 0.0196, 0.8808], ["O", 0.549, 0.0155, 0.7215], ["O", 0.1853, 0.2821, 0.3181], ["O", 0.3868, 0.983, 0.4725], ["Tb", 0.2344, 0.7, 0.2027], ["O", 0.6802, 0.3473, 0.3949], ["O", 0.2795, 0.2743, 0.8741], ["Tb", 0.5713, 0.7014, 0.6086], ["O", 0.4807, 0.1629, 0.3939]]}, "run_times": ["r²SCAN and HSE06 on the channel's crystal in our DFT code (4 atoms): 11 s on 16 vCPUs (Intel Xeon).", "melt, quench and vibrations of the glass with PET-MAD, 6 runs (100 atoms): 1,936 to 3,171 s each on 4 vCPUs (AMD EPYC).", "r²SCAN relaxation of the glass in our DFT code, 6 runs (100 atoms): 165 to 871 s each on 16 vCPUs (AMD EPYC, Intel Xeon).", "levels of the glass in our DFT code, once with HSE06 and twice with dielectric-dependent PBE0, 6 runs (100 atoms): 283 to 722 s each on 16 vCPUs (AMD EPYC, Intel Xeon).", "melt and quench of the insulator on the channel with PET-MAD, 10 runs (277 atoms): 1,294 to 1,531 s each on 16 vCPUs (AMD EPYC).", "r²SCAN relaxation of the stack in our DFT code, 10 runs (367 atoms): 445 to 1,188 s each on 16 vCPUs (AMD EPYC, Intel Xeon)."]}